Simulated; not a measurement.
{"formula": "B6P", "space_group": "R-3m", "property": "point defect", "of": {"defect": "Se on P's site"}, "method": {"name": "r²SCAN supercell at one k-point, searched from several starting structures in PBEsol, corrected for its size, and set against HSE06's band edges", "program": "VASP 6.6.1, with our DFT code for the band edges and the permittivity, and pydefect 0.10.1 for the correction"}, "notes": ["Charges from +1 to −1 were calculated, in a supercell of 112 atoms whose images lie 10.5 Å apart. There, at one mean-value k-point, away from Γ, VASP relaxed eleven defect structures with PBEsol, and then, with r²SCAN, the best at each charge that the defect held. A relaxation stops, often at its first step in the second functional, once it is predicted to gain under 4 meV more in the first or 8 meV in the second, and that gain is counted. One that runs out of steps may have up to 50 meV left. The size correction (after Kumagai and Oba) uses a static permittivity of 7.5 to 7.7 by axis.", "The remaining notes are on the crystal's structure and ground state.", "The gap in r²SCAN is typically 20 to 30% too narrow, by our tests."], "caution": "Some of these results are doubtful; see the notes after them.", "structure": {"cell": {"a": 5.98, "c": 11.829}, "sites": [["B", "18h", 0.1046, 0.8954, 0.3826], ["B", "18h", 0.1555, 0.8445, 0.5284], ["P", "6c", 0, 0, 0.0949]], "relaxed_in": "r²SCAN", "starting_structure": "a calculated one from the Materials Project"}, "values": {"host_band_gap_eV": 3.22, "stable_charges": [1, 0], "further_charges_may_be_stable": true, "transition_levels": [{"charges": "+1/0", "above_valence_band_eV": 2.1, "below_conduction_band_eV": 1.12}], "formation_energy_with_fermi_level_at_valence_band_top_eV": {"+1": -1.29, "0": 0.81}, "formation_energy_with_fermi_level_in_mid_gap_eV": 0.32, "growth_for_these_energies": {"favours_the_defect": "most", "chemical_potentials_from_elements_at_0_K_eV": {"Se": -0.64, "P": -2.15}, "in_equilibrium_with": ["solid B₁₃Se from our own calculations", "solid B₇Se₃ from our own calculations"]}, "unpaired_electrons": {"+1": 0, "0": 1}, "capture_of_a_carrier": {"charge_before": 0, "captures": "hole", "zero_phonon_line_eV": 2.1, "relaxation_energy_eV": 0.43, "mean_phonon_energy_meV": 39, "huang_rhys_factor": 10.9, "classical_barrier_to_nonradiative_capture_eV": 1.61, "emission_peak_if_radiative_eV": 1.67, "emission_width_at_300_K_eV": 0.38}}, "ground_state": {"method": "r²SCAN", "program": "our DFT code", "energy_above_hull_meV_per_atom": 0, "magnetic_order": "none"}, "notes_on_the_results": {"notes": ["Aligned by the mean electrostatic potential, HSE06's valence-band top lies 0.36 eV below r²SCAN's, and its conduction-band bottom 0.17 eV above r²SCAN's, whose gap is 2.68 eV with the supercell's settings. Unless it is said below, a deep level stays put while those edges move, so its depth changes by that edge's shift.", "At a charge of +1, it has 3 B at 1.99 Å and 1 P at 2.37 Å, where P had 3 B at 1.91 Å and 1 P at 2.24 Å. At a charge of 0, with one unpaired electron and 47% of the atoms' spin on one P, it has 3 B at 1.96 Å, where P had 3 B at 1.91 Å and 1 P at 2.24 Å (of which 1 P is now 2.71 Å away). At a charge of −1, it has 3 B at 1.94 Å, where P had 3 B at 1.91 Å and 1 P at 2.24 Å (of which 1 P is now 2.88 Å away).", "At a charge of 0 the defect can capture a hole from the valence-band top, which frees 2.10 eV. The atoms then move, by 1.7 amu^½ Å in mass-weighted distance, and give 0.43 eV to phonons, so the emission peaks at 1.67 eV. By the forces that set off that motion, the phonons' mean energy is 39 meV, and so the Huang–Rhys factor is 11. That makes the band 0.31 eV wide at half its height in the cold, and 0.38 eV at 300 K. The two states' parabolas cross 1.6 eV up, which is the classical barrier to capture without light. Any error in HSE06's gap passes into these energies. Stiff modes rule the phonons' mean energy, so the Huang–Rhys factor is a lower bound. In our tests in GaN, this method's emission peaks were 0.15 to 0.9 eV too low.", "The energy at a charge of −1 turns on whether one of its orbitals shifts with a band edge from r²SCAN to HSE06, so neither that nor its levels are settled. Whether a charge more negative than 0 is stable isn't known, since that turns on an energy that this method can't give.", "These numbers aren't settled, and are only for information. With the Fermi level at the valence-band top, the formation energy came out at 3.93 eV at a charge of −1. Counted from the valence-band top, the runs put the level (0/−1) at 3.12 eV.", "With the Fermi level less than 1.29 eV above the valence-band top its energy is below zero, so it would form until it had pushed the Fermi level back.", "Only the nearest neighbours are listed, so longer bonds may be left out. HSE06 often makes so wide a gap too narrow, by a few tenths of an eV or, in the widest, by over 2 eV, so levels may lie further from one edge or both than is given, and one just inside the true gap may be missed. The edges' error also passes into the formation energies of charged states, and of those with a shallow or localised carrier."], "on_the_method": {"known_error": "Twenty donors' levels were 0.15 eV from measured ones on average, but the seven deeper than 0.1 eV were 0.4 off and the worst 1.4; formation energies were 0.5 eV off for Schottky and Frenkel pairs, nearly all in halides, and a like calculation of neutral oxygen vacancies was 0.8 eV off."}}, "run_times": {"this_property": ["Our DFT code, r²SCAN single point (14 atoms, 80 k-points): 5 s on 4 vCPUs (Intel Xeon 6975P-C).", "Our DFT code, HSE06 single point with band energies (14 atoms, 80 k-points, bands at 4 k-points): 27 s on 16 vCPUs (AMD EPYC).", "Our DFT code, r²SCAN single point with band energies (14 atoms, 175 k-points, bands at 4 k-points): 13 s on 4 vCPUs (AMD EPYC 7571).", "Our DFT code, r²SCAN DFPT Γ-point phonons, permittivity and Born charges with their ground state (14 atoms, 5×5×5 k-mesh, further k-points of its own for the field's response): 17 s on 16 vCPUs (AMD EPYC).", "pydefect, finite-size charge corrections, 12 runs: 2 to 3 s each on 4 vCPUs (AMD EPYC), summing to 30 s.", "Its runs, timed or not, include those on the perfect crystal, and any on an element, but not those behind its hull of competing phases."]}}